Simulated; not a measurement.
{"formula": "Y2Se2S", "space_group": "Immm", "property": "lattice thermal conductivity", "of": {"temperature_K": 300}, "method": {"name": "the phonons' Boltzmann equation with three-phonon, four-phonon and isotope scattering, and wave-like tunnelling between branches, on forces from r²SCAN+rVV10", "program": "The DFT code, phono3py 4.13 and FourPhonon 1.3, with our own scripts for the force constants", "known_error": "In our test of r²SCAN near 300 K on 44 crystals that are bonded in three dimensions, it lay typically 13% above single crystals' measured values and 50% above polycrystals', and one in ten was off by a factor of 2."}, "notes": ["Se and S are ordered here on sites with like surroundings, over which a real sample may mix them at random. The conductivity is the ordered model's. Scattering by disorder is left out, so the disordered alloy's may be several times lower, above all where it mixes unlike masses.", "The conductivity is a mean over directions, for the perfect lattice as it is at 0 K, whether or not that survives to this temperature.", "The force constants were fitted to the forces in 138 randomly displaced supercells, with Born charges found by perturbation theory with r²SCAN.", "The strongest bonds set the cubic forces' share, which says little of a loosely held atom.", "The carriers' medians are weighted by the heat that each mode carries, and that of the free path needn't be the product of the other two. These medians follow whichever modes still carry the heat, so more scattering can raise them.", "The carriers' speed along a direction is only its part that way, and the figures that name no direction are of the mean.", "Branches are counted from the lowest at each wavevector.", "The phonons' mesh has 2,470 wavevectors, and a listed mode's share of the heat is that of all its equivalent wavevectors together. The modes nearest Γ also stand for the longer waves that the mesh misses, so their shares, and those of the lowest frequencies, depend on the mesh.", "Tunnelling between branches is in the conductivity, and is left out of the shares of the heat and of the medians.", "The grains' walls are taken to scatter every phonon. The values by axis within one grain include tunnelling.", "Wavevectors q are in the reciprocal axes of the conventional cell.", "The remaining notes are on the crystal's structure and ground state.", "The gap in r²SCAN+rVV10 is typically 20 to 30% too narrow, by our tests."], "structure": {"cell": {"a": 3.971, "b": 5.656, "c": 12.222}, "sites": [["Y", "4i", 0, 0, 0.1567], ["Se", "4j", 0.5, 0, 0.3223], ["S", "2b", 0, 0.5, 0.5]], "relaxed_in": "r²SCAN+rVV10", "starting_structure": "a calculated one, made by putting other elements into a structure from the Materials Project or the Crystallography Open Database and relaxing it with the learned potential PET-OMat"}, "values": {"conductivity_W_per_m_K": 8.3, "conductivity_by_axis_W_per_m_K": {"a": 11, "b": 9.5, "c": 4.5}, "isotopically_pure_conductivity_W_per_m_K": 8.4, "conductivity_in_100_nm_grains_W_per_m_K": 5.3, "conductivity_by_axis_within_one_100_nm_grain_W_per_m_K": {"a": 6.9, "b": 6.7, "c": 2.3}, "frequency_below_which_heat_is_carried_in_100_nm_grains_cm-1": {"50%": 74, "90%": 153}, "percent_of_heat_by_the_lowest_three_branches_in_100_nm_grains": 67, "lattice_thermal_diffusivity_mm2_per_s": 5.8, "isochoric_heat_capacity_MJ_per_m3_K": 1.43, "heat_carriers": {"median_free_path_nm": 41, "median_speed_km_per_s": 2.4, "median_lifetime_ps": 14, "percent_of_heat_capacity_that_carries_half_the_heat": 2.8}, "heat_carriers_along_the_best_direction": {"median_speed_km_per_s": 1.9, "median_lifetime_ps": 15, "percent_of_heat_capacity_that_carries_half_the_heat": 1.7}, "heat_carriers_along_the_worst_direction": {"median_speed_km_per_s": 1.8, "median_lifetime_ps": 34, "percent_of_heat_capacity_that_carries_half_the_heat": 0.34}, "frequency_below_which_heat_is_carried_cm-1": {"50%": 57, "90%": 132}, "percent_of_heat_by_frequency_cm-1": {"0 to 20": 13, "20 to 40": 20, "40 to 60": 20, "60 to 80": 16, "80 to 100": 10, "100 to 120": 6, "120 to 140": 6, "140 to 160": 2, "160 to 180": 2, "over 180": 4}, "percent_of_heat_by_branch": {"1": 32, "2": 26, "3": 20, "4": 4, "5": 3, "6": 4, "7 to 15": 11}, "modes_that_carry_the_most_heat": [{"branch": 1, "at": "q = (1/19, 0, 0)", "equivalent_wavevectors": 2, "frequency_cm-1": 10, "speed_km_per_s": 2.3, "lifetime_ps": 960, "percent_of_heat": 2.5}, {"branch": 2, "at": "q = (0, 1/13, 0)", "equivalent_wavevectors": 2, "frequency_cm-1": 11, "speed_km_per_s": 2.4, "lifetime_ps": 750, "percent_of_heat": 2.1}, {"branch": 3, "at": "q = (0, 0, 1/5)", "equivalent_wavevectors": 2, "frequency_cm-1": 20, "speed_km_per_s": 3.7, "lifetime_ps": 240, "percent_of_heat": 2.1}, {"branch": 2, "at": "q = (1/19, 0, 1/5)", "equivalent_wavevectors": 4, "frequency_cm-1": 19, "speed_km_per_s": 2.6, "lifetime_ps": 230, "percent_of_heat": 1.6}, {"branch": 1, "at": "q = (1/19, 1/13, 1/5)", "equivalent_wavevectors": 8, "frequency_cm-1": 20, "speed_km_per_s": 2.4, "lifetime_ps": 140, "percent_of_heat": 1.5}, {"branch": 3, "at": "q = (1/19, 0, 0)", "equivalent_wavevectors": 2, "frequency_cm-1": 23, "speed_km_per_s": 5.2, "lifetime_ps": 92, "percent_of_heat": 1.2}, {"branch": 1, "at": "q = (1/19, 0, 1/5)", "equivalent_wavevectors": 4, "frequency_cm-1": 14, "speed_km_per_s": 1.9, "lifetime_ps": 300, "percent_of_heat": 1.2}, {"branch": 1, "at": "q = (0, 0, 1/5)", "equivalent_wavevectors": 2, "frequency_cm-1": 10, "speed_km_per_s": 1.6, "lifetime_ps": 520, "percent_of_heat": 0.9}], "heat_capacity_weighted_anharmonic_linewidth_percent_of_frequency": 1.2, "cubic_forces_at_classical_thermal_displacements_percent_of_harmonic": 18, "four_phonon_percent_of_heat_carrying_phonons_scattering": 7, "tunnelling_percent_of_conductivity": 2}, "ground_state": {"method": "r²SCAN+rVV10", "program": "dft", "energy_above_hull_meV_per_atom": 37, "magnetic_order": "none"}, "notes_on_the_results": {"notes": ["The conductivity would be 9% higher without four-phonon scattering, and 2% lower in the relaxation-time approximation.", "Our own correction for the longest sound waves, which phono3py's mesh samples poorly, gives 8% of the conductivity.", "By the fitted force constants, the lowest optical mode at Γ is 95 cm⁻¹, moving the atoms mostly along a, with 52% of its kinetic energy on Y and 48% on Se; and the lowest mode of the waves that double the cell, at the zone-boundary point q = (0, 0, 1), is 27 cm⁻¹, moving the atoms mostly along b, with 57% of its kinetic energy on Y and 43% on Se. Under 40 cm⁻¹ the fit can be off by tens of cm⁻¹, and can hide a weak instability. A mode can be low because its atoms are heavy, so these shares needn't show which atom is held most loosely.", "A separate calculation of its harmonic spectrum, by frozen waves, found no imaginary mode at its own wavevectors.", "The remaining notes are on the crystal's structure and ground state.", "The crystal lies 37 meV per atom above another structure of this formula, one built by analogy with a form of Sm₂Se₂S, in space group Cmcm."]}, "run_times": {"this_property": ["Drawing of randomly displaced supercells: 2 s on 4 vCPUs (AMD EPYC).", "r²SCAN+rVV10 single point, 94 runs: from 5 s (30 atoms, 8 k-points) to 22 s (30 atoms, 12 k-points) on 16 vCPUs, summing to 15 min.", "r²SCAN+rVV10 single point, 48 runs: from 16 s (20 atoms, 12 k-points) to 31 s (25 atoms, 9 k-points) on 4 vCPUs (Intel Xeon), summing to 17 min.", "r²SCAN DFPT permittivity and Born charges with their ground state (5 atoms, 120 k-points, 360-point k-mesh for the density and further k-points of its own for the field's response): 89 s on 4 vCPUs (Intel Xeon).", "phono3py and FourPhonon, phonon Boltzmann transport with three-phonon scattering and randomly sampled four-phonon processes, after a fit of force constants to given forces (5 atoms, 2,470 three-phonon q-points): 5.1 min on 16 vCPUs (AMD EPYC).", "Together these used 6.7 vCPU-hours."]}}